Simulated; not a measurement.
{"formula": "C13H9CdNO4", "space_group": "C2/c", "property": "spin–orbit splittings at the band edges", "method": {"name": "r²SCAN with spin–orbit coupling", "program": "dft", "known_error": "In our tests on 11 semiconductors with no atom heavier than tellurium, r²SCAN's split-off energies were typically 5% under the measured ones (in Carrier and Wei, arXiv:cond-mat/0403409), while its gaps are usually too narrow, and its spin splittings have had only one test against measurement (Sakano et al., arXiv:1205.3005)."}, "notes": ["The bands, and so the gap, were made self-consistent with spin–orbit coupling, with no atom moved.", "The crystal has an inversion, which with time reversal keeps every level twofold, so no band's spins are split.", "Coordinates of k are in the reciprocal axes of the conventional cell.", "The remaining notes are on the crystal's structure and ground state.", "The gap in r²SCAN+rVV10 is typically 20 to 30% too narrow, by our tests."], "caution": "The crystal's structure or ground state is in some doubt; see the notes after the results.", "structure": {"cell": {"a": 16.507, "b": 10.045, "c": 7.726, "beta": 108.61}, "sites": [["N", "4e", 0, 0.2083, 0.25], ["H", "4e", 0, 0.5928, 0.25], ["H", "8f", 0.0896, 0.2171, 0.1151], ["H", "8f", 0.0954, 0.4641, 0.1147], ["H", "8f", 0.189, 0.3706, 0.7092], ["H", "8f", 0.2063, 0.0168, 0.4168], ["Cd", "4e", 0, 0.9804, 0.25], ["C", "4e", 0, 0.4847, 0.25], ["C", "8f", 0.0504, 0.2761, 0.1752], ["C", "8f", 0.0531, 0.4139, 0.1754], ["C", "8f", 0.1239, 0.125, 0.631], ["C", "8f", 0.1911, 0.1882, 0.5679], ["C", "8f", 0.2159, 0.3193, 0.6169], ["C", "8f", 0.2259, 0.1188, 0.4519], ["O", "8f", 0.0943, 0.012, 0.565], ["O", "8f", 0.0973, 0.1841, 0.746]], "relaxed_in": "r²SCAN+rVV10", "starting_structure": "a measured one from the Crystallography Open Database"}, "values": {"r²SCAN_gap_without_the_coupling_eV": 3.56, "r²SCAN_gap_with_the_coupling_eV": 3.56, "valence_top_at": "Γ", "conduction_bottom_at": "near k = (1, 0, −0.08)", "valence_spin_splitting_meV": 0, "valence_spin_splitting_coefficient_α_eV_Å": 0, "conduction_spin_splitting_meV": 0, "conduction_spin_splitting_coefficient_α_eV_Å": 0}, "ground_state": {"method": "r²SCAN+rVV10", "program": "dft", "energy_above_hull_meV_per_atom": 181, "magnetic_order": "none"}, "notes_on_the_results": {"notes": ["Without the coupling, neither edge is a threefold level that lies clear of the other bands, so no split-off energy is given.", "The remaining notes are on the crystal's structure and ground state.", "Its volume ends 6% smaller than in the measured structure from which it began."]}, "run_times": {"this_property": ["r²SCAN single point, 2 runs (56 atoms): 15 s (24 k-points) and 18 s (72 k-points) on 16 vCPUs (AMD EPYC).", "r²SCAN single point with band energies, 2 runs (56 atoms, 24 k-points): 17 s (bands at 22 k-points) and 28 s (bands at 68 k-points) on 16 vCPUs (AMD EPYC).", "r²SCAN+SOC single point with band energies (56 atoms, 24 k-points, with a search for the band edges over many further k-points): 36 s on 16 vCPUs (AMD EPYC).", "Together these used 30 vCPU-minutes."]}}